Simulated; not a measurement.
{"formula": "Al8Ge", "space_group": "I4/mmm", "property": "plasma frequency and Fermi velocity", "method": {"name": "r²SCAN", "program": "The DFT code and BoltzTraP2 26.3.1", "known_error": "In our tests on 28 metals, its plasma frequencies missed the measured ones by 13% in the median and were mostly too high, most of all in the magnets Fe and FeSn, at 1.7 and 2.6 times the measured."}, "notes": ["BoltzTraP2 interpolated the bands from 7017 irreducible k-points. The sums over the Fermi surface are at 300 K, without spin–orbit coupling. The plasma frequency is Drude's, unscreened. All electrons are taken to have one mean free path λ, which isn't calculated. Correlations that make electrons heavier are left out."], "values": {"plasma_frequency_eV": 10.24, "rms_fermi_velocity_1e5_m_per_s": 13.2, "resistivity_times_mean_free_path_1e-16_ohm_m2": 6.53, "lowest_plasma_frequency_eV": 10.2, "highest_plasma_frequency_eV": 10.31, "resistivity_times_mean_free_path_along_best_axis_1e-16_ohm_m2": 6.34, "resistivity_times_mean_free_path_along_worst_axis_1e-16_ohm_m2": 6.63}, "structure": {"cell": {"a": 8.491, "c": 4.024}, "sites": [["Al", "8h", 0.3313, 0.3313, 0], ["Al", "8i", 0.335, 0, 0], ["Ge", "2a", 0, 0, 0]], "relaxed_in": "r²SCAN", "starting_structure": "a calculated one from the Alexandria database"}, "ground_state": {"method": "r²SCAN", "program": "dft", "energy_above_hull_meV_per_atom": 68, "magnetic_order": "none"}, "notes_on_the_results": {"notes": ["The plasma frequency is 10.20 eV in the ab plane and 10.31 along c, with a root mean square of 10.24.", "The resistivity times λ is 6.63 × 10⁻¹⁶ Ω m² in the ab plane and 6.34 along c, with a harmonic mean of 6.53."]}, "run_times": {"this_property": ["r²SCAN single point with band energies (9 atoms, 320 k-points, bands at 78 k-points): 9 s on 4 vCPUs (AMD EPYC).", "r²SCAN single point with band energies, 13 runs (9 atoms, 320 k-points): from 5 s (bands at 150 k-points) to 33 s (bands at 2,339 k-points) on 16 vCPUs, summing to 2.4 min.", "BoltzTraP2, band interpolation and Boltzmann transport, 5 runs (9 atoms, 8 bands): from 12 s (78 irreducible k-points) to 84 s (2,418 irreducible k-points) on 4 vCPUs (AMD EPYC), summing to 2.6 min.", "BoltzTraP2, band interpolation and Boltzmann transport (9 atoms, 8 bands, 7,017 irreducible k-points): 4.2 min on 32 vCPUs (Intel Xeon).", "Together these used 3.1 vCPU-hours."]}}